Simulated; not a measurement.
{"formula": "BiSb3Te6", "space_group": "Cm", "property": "piezoelectric response", "method": {"name": "r²SCAN+rVV10, from the Berry phases and stresses of strained cells, the Born charges and the vibrations at Γ, at 0 K, with the response to a field in r²SCAN", "program": "dft", "known_error": "In our tests of r²SCAN on three crystals like wurtzite, d₃₃ was 2 to 20% from the measured one, and a soft crystal's coefficients, or those whose electrons' and atoms' parts largely cancel, can be much further off."}, "notes": ["The coefficients are the independent ones of one domain, in Voigt's notation, with x along a and y in the plane of a and b. e is for a held strain, and d for a free crystal.", "The remaining notes are on the crystal's structure and ground state.", "The ground state's two gaps alone don't show whether spin–orbit coupling has inverted the bands.", "Without spin–orbit coupling, the gap in r²SCAN+rVV10 of a compound of Pb, Bi or Po can be far wider than the real one, as it is in PbTe and Bi₂Te₃.", "With spin–orbit coupling a gap in r²SCAN+rVV10 is usually too narrow, unless the bands are inverted, so it needn't be nearer the real one than the gap without."], "caution": "Some of these results are doubtful; see the notes after them.", "values": {"largest_longitudinal_e_C_per_m2": 0.41, "largest_longitudinal_d_pC_per_N": 5.4, "largest_shear_d_pC_per_N": 9.3, "size_of_hydrostatic_d_pC_per_N": 2.7, "largest_longitudinal_g_mV_m_per_N": 9.7, "largest_thickness_coupling_k2_percent": 0.2, "largest_shear_thickness_coupling_k2_percent": 0.2, "largest_clamped_film_e31f_C_per_m2": 0.27, "largest_harvesting_figure_GPa": 0.1, "e_C_per_m2": {"e11": -0.08, "e12": 0.02, "e13": -0.05, "e15": 0.02, "e24": -0.27, "e26": -0.17, "e31": 0.09, "e32": -0.2, "e33": 0.28, "e35": -0.22}, "d_pC_per_N": {"d11": -2.6, "d12": 0.8, "d13": -0.2, "d15": 0.2, "d24": -7.3, "d26": -5.4, "d31": 1.5, "d32": -3.2, "d33": 3.6, "d35": -6.0}, "elastic_constants_GPa": {"C11": 33.7, "C12": 16.2, "C13": 20.8, "C22": 75.1, "C23": 21.6, "C33": 68.6, "C44": 30.1, "C55": 23.1, "C66": 18.4, "C15": -3.4, "C25": 10.6, "C35": -11.5, "C46": 9.7}}, "structure": {"cell": {"a": 20.88, "b": 4.313, "c": 7.473, "beta": 96.87}, "sites": [["Bi", "2a", 0, 0, 0], ["Sb", "2a", 0.1931, 0, 0.3981], ["Sb", "2a", 0.4961, 0, 0.5022], ["Sb", "2a", 0.6881, 0, 0.8981], ["Te", "2a", 0.095, 0, 0.6962], ["Te", "2a", 0.2715, 0, 0.0896], ["Te", "2a", 0.4147, 0, 0.7988], ["Te", "2a", 0.5965, 0, 0.2028], ["Te", "2a", 0.7718, 0, 0.5937], ["Te", "2a", 0.9153, 0, 0.3132]], "relaxed_in": "r²SCAN+rVV10", "starting_structure": "a calculated one from the Alexandria database"}, "ground_state": {"method": "r²SCAN+rVV10", "program": "dft", "energy_above_hull_meV_per_atom": 0, "magnetic_order": "none"}, "notes_on_the_results": {"notes": ["The longitudinal e is largest in size along (x, y, z) = (−0.45, 0.00, 0.89), at +0.41 C/m². Of that, +0.01 comes from the electrons with the atoms held, and +0.40 from the atoms' shifts, to which the vibration at 70 cm⁻¹ (55% Te and 42% Sb, by kinetic energy) gives +0.42.", "A plate's most nearly longitudinal thickness vibration has a coupling k² of up to 0.2%, with the plate's normal along (x, y, z) = (−0.73, 0.00, 0.69). Along it, the static permittivity with the cell held is 105, and the stiffness against stretching is 72 GPa. A shear thickness vibration's k² is up to 0.2%, with the normal along (x, y, z) = (0.00, 0.48, 0.88). Its motion is along (x, y, z) = (0.63, 0.66, −0.41), with an e of 0.33 C/m² in size and a stiffness at zero field of 35.2 GPa. The static permittivity along that normal is 163.", "In a film that its substrate holds in the plane, the transverse coefficient e₃₁,f, which is the charge on its faces for a stretch in the plane, is up to 0.27 C/m² in size, with the film's normal along (x, y, z) = (0.36, 0.78, 0.51). With that normal, e₃₁,f is +0.27 C/m² for a stretch along (x, y, z) = (−0.07, −0.53, 0.85), against +0.12 for one across that. Of the +0.27, +0.01 comes from the electrons with the atoms held, and +0.26 from the atoms' shifts, to which the vibration at 60 cm⁻¹ (51% Sb, 38% Te and 11% Bi, by kinetic energy) gives +0.31. The harvesting figure e₃₁,f²/ε is up to 0.1 GPa, with the normal along (x, y, z) = (0.83, 0.00, 0.56), where e₃₁,f is 0.18 C/m² in size and the film's relative permittivity is 57.1.", "In size, the largest longitudinal d is 5.4 pC/N, along (x, y, z) = (−0.50, 0.00, 0.87). The largest voltage coefficient g of a plate with electrodes on its faces, which is d over the free crystal's permittivity, both along its normal, is 9.7 mV m/N, along (x, y, z) = (1.00, 0.00, 0.05). The largest shear coefficient of any cut is 9.3 pC/N in size, with the field along (x, y, z) = (−0.12, 0.52, 0.85), and the shear in a plane that contains the field. The hydrostatic coefficient, which is the polarisation that an equal pressure on all sides gives, is 2.7 pC/N in size.", "Spin–orbit coupling more than halves the gap in r²SCAN+rVV10, so these values, which leave it out, may be far off."]}, "run_times": {"this_property": ["r²SCAN+rVV10 finite-difference Γ-point phonons with their ground state (10 atoms, 135 k-points): 4.7 min on 16 vCPUs (AMD EPYC).", "r²SCAN DFPT permittivity and Born charges with their ground state (10 atoms, 135 k-points, 675-point k-mesh for the density and further k-points of its own for the field's response): 6.2 min on 16 vCPUs (AMD EPYC).", "r²SCAN+rVV10 single point with Berry-phase polarisation, 9 runs (10 atoms, 726 k-points): 3.5 to 5.2 min each on 16 vCPUs, summing to 39 min.", "Together these used 13 vCPU-hours."]}}